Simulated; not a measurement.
{"series": "Permittivity and gap: rutile TiO₂ with n times 1 In for Ti and 1 Cl for O, in the lowest arrangement found, stress-free", "what_changes": "the share", "about": "These values are gathered from the members' own records, and the series may have further members that aren't given here. A pair of members is compared in the methods that have both. The methods disagree on it if two put it in opposite orders, each by more than any stated margin, and it's otherwise too close to tell if one is within that margin. Signs are counted likewise. A percentage is null where the mean size is within the margin. Agreement between methods doesn't show that they're right.", "quantities": [{"quantity": "1000 over the mean static permittivity", "methods_and_checks": [{"for": ["n = 0"], "about": "DFT in VASP at 0 K, in small ordered cells, from structures that the learned potential PET-MAD proposed. Each functional has its own relaxations. A ferroelectric cell's permittivity is that of one frozen domain. So a dopant or strain that makes it more polar can lower it here, and yet raise it at room temperature, by bringing the Curie point nearer. No such permittivity has a check against measurements. Of the checks against measurements that bear on such cells, r²SCAN+rVV10 passed 1 and missed 2, as the members' records say. Undoped rutile TiO₂ is much too soft here. Its permittivity in r²SCAN+rVV10 is about 270 along a and 440 along c, against a measured 90 and 167 at room temperature, and 115 and 251 at 4 K (Samara and Peercy). So it probably turns polar too readily with strain or dopants. In PBEsol even the stress-free crystal distorts, by its vibration at (½, ½, ¼), which the real one doesn't."}, {"for": ["n = 1 in 16 formula units, Ti₁₅InO₃₁Cl", "n = 1 in 8 formula units, Ti₇InO₁₅Cl", "n = 2 in 8 formula units, Ti₆In₂O₁₄Cl₂"], "about": "DFT in VASP at 0 K, in small ordered cells, from structures that the learned potential PET-MAD proposed. Each functional has its own relaxations. A ferroelectric cell's permittivity is that of one frozen domain. So a dopant or strain that makes it more polar can lower it here, and yet raise it at room temperature, by bringing the Curie point nearer. No such permittivity has a check against measurements. Of the checks against measurements that bear on such cells, r²SCAN+rVV10 passed 1 and missed 3, as the members' records say. It missed the check of changes with doping and alloying. A doped cell is one arrangement in one shape of cell, either of which can decide the sign of a change. Undoped rutile TiO₂ is much too soft here. Its permittivity in r²SCAN+rVV10 is about 270 along a and 440 along c, against a measured 90 and 167 at room temperature, and 115 and 251 at 4 K (Samara and Peercy). So it probably turns polar too readily with strain or dopants. In PBEsol even the stress-free crystal distorts, by its vibration at (½, ½, ¼), which the real one doesn't."}], "members": [{"member": "n = 0", "note": "Its own record lists a doubt.", "PBEsol": 2.1, "LDA": 4.1}, {"member": "n = 1 in 16 formula units, Ti₁₅InO₃₁Cl", "note": "By formal charges, its ions' shifts give a polarisation in µC/cm² of 6.5 in r²SCAN+rVV10, 7.5 in PBEsol and 5.9 in the LDA. Its own record lists a doubt.", "LDA": 5.4}, {"member": "n = 1 in 8 formula units, Ti₇InO₁₅Cl", "note": "By formal charges, its ions' shifts give a polarisation in µC/cm² of 18 in r²SCAN+rVV10, 19.6 in PBEsol and 16.7 in the LDA. Its own record lists a doubt.", "PBEsol": 12.1, "LDA": 10.8}, {"member": "n = 2 in 8 formula units, Ti₆In₂O₁₄Cl₂", "note": "As the cell repeats, its added In atoms form endless sheets of sites under 4.7 Å apart.", "PBEsol": 6.5, "LDA": 12.2}]}, {"quantity": "the permittivity between fields of ±1 MV/cm along the most polarisable axis", "methods_and_checks": [{"for": ["n = 0"], "about": "DFT in VASP at 0 K, in small ordered cells, from structures that the learned potential PET-MAD proposed. Each functional has its own relaxations. Of the checks against measurements that bear on such cells, r²SCAN+rVV10 passed none and missed 1, as the members' records say."}, {"for": ["n = 1 in 16 formula units, Ti₁₅InO₃₁Cl", "n = 1 in 8 formula units, Ti₇InO₁₅Cl", "n = 2 in 8 formula units, Ti₆In₂O₁₄Cl₂"], "about": "DFT in VASP at 0 K, in small ordered cells, from structures that the learned potential PET-MAD proposed. Each functional has its own relaxations. Of the checks against measurements that bear on such cells, r²SCAN+rVV10 passed none and missed 1, as the members' records say. A doped cell is one arrangement in one shape of cell, either of which can decide the sign of a change."}], "members": [{"member": "n = 0", "note": "Its own record lists a doubt.", "PBEsol": 415.0, "LDA": 272.0}, {"member": "n = 1 in 16 formula units, Ti₁₅InO₃₁Cl", "note": "Its own record lists a doubt.", "PBEsol": 274.0, "LDA": 244.0}, {"member": "n = 1 in 8 formula units, Ti₇InO₁₅Cl", "note": "The field switches it in PBEsol. Its own record lists a doubt.", "PBEsol": 106.0, "LDA": 100.0}, {"member": "n = 2 in 8 formula units, Ti₆In₂O₁₄Cl₂", "note": "As the cell repeats, its added In atoms form endless sheets of sites under 4.7 Å apart.", "PBEsol": 128.0, "LDA": 91.8}], "agreement": {"margin": 8.2, "all methods": {"on_each_member's_sign": {"agree": 4, "disagree": 0}, "on_each_pair's_order": {"agree": 5, "disagree": 0, "too_close_to_tell": 1}}}}, {"quantity": "the gap, in eV", "methods_and_checks": [{"for": ["n = 0"], "about": "DFT in VASP at 0 K, in small ordered cells, from structures that the learned potential PET-MAD proposed. Each functional has its own relaxations, but for the hybrids and any G₀W₀, which are on the r²SCAN+rVV10 structures. Of the checks against measurements that bear on such cells, HSE06 passed 1 and missed none, as the members' records say."}, {"for": ["n = 1 in 16 formula units, Ti₁₅InO₃₁Cl", "n = 1 in 8 formula units, Ti₇InO₁₅Cl", "n = 2 in 8 formula units, Ti₆In₂O₁₄Cl₂"], "about": "DFT in VASP at 0 K, in small ordered cells, from structures that the learned potential PET-MAD proposed. Each functional has its own relaxations, but for the hybrids and any G₀W₀, which are on the r²SCAN+rVV10 structures. Of the checks against measurements that bear on such cells, HSE06 passed 1 and missed none, as the members' records say. A doped cell is one arrangement in one shape of cell, either of which can decide the sign of a change."}], "members": [{"member": "n = 0", "note": "Its own record lists a doubt.", "PBEsol": 1.87, "LDA": 1.84, "HSE06": 3.4, "dielectric-dependent hybrid": 3.0, "G₀W₀": 3.56}, {"member": "n = 1 in 16 formula units, Ti₁₅InO₃₁Cl", "note": "Its own record lists a doubt.", "PBEsol": 1.96, "LDA": 1.91, "HSE06": 3.48, "dielectric-dependent hybrid": 3.2}, {"member": "n = 1 in 8 formula units, Ti₇InO₁₅Cl", "note": "Its own record lists a doubt.", "PBEsol": 2.06, "LDA": 1.91, "HSE06": 3.57, "dielectric-dependent hybrid": 3.39}, {"member": "n = 2 in 8 formula units, Ti₆In₂O₁₄Cl₂", "note": "As the cell repeats, its added In atoms form endless sheets of sites under 4.7 Å apart.", "PBEsol": 1.96, "LDA": 1.94, "HSE06": 3.61, "dielectric-dependent hybrid": 3.48}], "agreement": {"margin": 0.02, "all methods": {"on_each_member's_sign": {"agree": 4, "disagree": 0}, "on_each_pair's_order": {"agree": 3, "disagree": 1, "too_close_to_tell": 2}}}}]}